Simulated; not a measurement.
{"formula": "Na2CeAcSe4", "space_group": "P2/m", "property": "orbital make-up of the electronic states", "method": {"name": "r²SCAN+rVV10, with Löwdin's projections of the states", "program": "our DFT code", "known_error": "In our tests on 61 crystals, our DFT code and VASP agreed within 0.05 eV on a centre and 1 point on a share nine times in ten, but another choice of orbitals often changes a share by 10 to 60% of itself, and typically moves a centre by 0.1 eV, or by 0.3 for an early metal's d and 0.7 for a metal's p."}, "notes": ["Our DFT code projects the states on free atoms' orbitals, made orthogonal by Löwdin's method, and our own script averages over energy, so counts and shares are approximate.", "A shell's centre is the mean energy of the middle 80% of its filled states, over all its element's atoms, and its marks are the means around their 10% and 90% points. Its count includes its share of the bonds, so a formally empty shell has one too.", "The shares of the highest filled and the lowest empty state are means over any states that are degenerate with them. Those within 0.3 eV can differ, since a flatter band nearby can outweigh that state.", "The rest of the states lies in shells that aren't named, such as most elements' outer s, or in no orbital, as between the atoms. Most metals' empty p shells aren't projected on, so their neighbours' counts and shares take in part of that weight.", "The d shells of Ce and Ac are wide enough to take in part of the neighbours' states, so their weight in the filled states can be too high.", "The f shell of Ac is empty in the free atom, so its count is mixed in from other states, and its weight in the filled states depends much on the projection.", "These states are calculated without spin–orbit coupling, which would split Ce 4f and Se 4p.", "The remaining notes are on the crystal's structure and ground state.", "r²SCAN leaves the 4f electron of trivalent Ce at the Fermi level, which can make an insulator a metal. A partly filled 4f shell has several states in r²SCAN, and a calculation can end in one that is up to 0.1 eV per atom above the lowest.", "r²SCAN+rVV10 can choose the wrong magnetic order, or give one to a crystal that really has none."], "caution": "The crystal's structure or ground state is in some doubt; see the notes after the results.", "values": {"filled_shells": {"Ce 5d": {"electrons_per_atom": 1.7, "centre_eV": null, "lower_mark_eV": null, "upper_mark_eV": -2.2}, "Ce 4f": {"electrons_per_atom": 1.2, "centre_eV": -0.22, "lower_mark_eV": -2.0, "upper_mark_eV": 0.0}, "Ac 6d": {"electrons_per_atom": 1.8, "centre_eV": null, "lower_mark_eV": null, "upper_mark_eV": -2.2}, "Ac 5f": {"electrons_per_atom": 0.4, "centre_eV": -2.32, "lower_mark_eV": -3.4, "upper_mark_eV": -1.6}, "Se 4p": {"electrons_per_atom": 4.8, "centre_eV": -2.57, "lower_mark_eV": -3.6, "upper_mark_eV": -1.7}}, "shares_within_0.3_eV_of_the_valence_band_top_percent": {"Ce 4f": 99}, "shares_within_0.3_eV_of_the_conduction_band_bottom_percent": {"Ce 4f": 89, "Ac 6d": 4, "Ce 5d": 3, "Se 4p": 3, "the rest": 2}, "shares_of_the_highest_filled_state_percent": {"Ce 4f": 100}, "shares_of_the_lowest_empty_state_percent": {"Ce 4f": 90, "Ce 5d": 5, "Ac 6d": 2, "Se 4p": 1, "Ac 5f": 1, "the rest": 2}}, "structure": {"cell": {"a": 7.319, "b": 4.393, "c": 7.618, "beta": 110.34}, "sites": [["Na", "1a", 0, 0, 0], ["Na", "1f", 0, 0.5, 0.5], ["Ce", "1e", 0.5, 0.5, 0], ["Ac", "1g", 0.5, 0, 0.5], ["Se", "2m", 0.258, 0, 0.7611], ["Se", "2n", 0.253, 0.5, 0.2414]], "relaxed_in": "r²SCAN+rVV10", "starting_structure": "a calculated one from the Alexandria database"}, "ground_state": {"method": "r²SCAN+rVV10", "program": "our DFT code", "energy_above_hull_meV_per_atom": 6, "magnetic_order": "antiferromagnetic", "kind_of_order_is_decided_in_this_method": false}, "notes_on_the_results": {"notes": ["Part of Ce 5d lies far down, among the s bands, which pull its lower mark down to −11.4 eV, and can pull its centre too, which comes out at −3.64 eV, so neither is given as a value.", "Part of Ac 6d lies far down, among the s bands, which pull its lower mark down to −12.6 eV, and can pull its centre too, which comes out at −4.13 eV, so neither is given as a value.", "Energies are from the valence-band top, and states are counted down to −12 eV, or −17 for Ce 5d, Ac 6d and Se 4p. A shell may have gaps between its marks, so its centre is a mean and needn't be a level. Weight in a distant band can pull a mark far out, and the centre too.", "The remaining notes are on the crystal's structure and ground state.", "The magnetic order is undecided, since the lowest states are too close to rank with confidence.", "The gap depends on the order: in r²SCAN+rVV10 and on the same k-points, another state, with a net moment of 1.0 μB per formula unit, has a gap that is 0.09 eV narrower.", "Beside the open 4f shell of trivalent Ce, the gap in r²SCAN+rVV10 usually opens at the 4f levels, and one of this size was typically a third of HSE06's in our tests."]}, "run_times": {"this_property": ["Our DFT code, r²SCAN+rVV10 single point with density of states (16 atoms, 48 k-points, 448-point k-mesh for the density of states, spin-polarised): 2.9 min on 16 vCPUs (Intel Xeon)."]}}